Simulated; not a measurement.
{"formula": "CoNi7Cu4", "space_group": "P-3m1", "property": "orbital make-up of the electronic states", "method": {"name": "r²SCAN, with Löwdin's projections of the states", "program": "our DFT code", "known_error": "In our tests on 61 crystals, our DFT code and VASP agreed within 0.05 eV on a centre and 1 point on a share nine times in ten, but another choice of orbitals often changes a share by 10 to 60% of itself, and typically moves a centre by 0.1 eV, or by 0.3 for an early metal's d and 0.7 for a metal's p."}, "notes": ["Our DFT code projects the states on free atoms' orbitals, made orthogonal by Löwdin's method, and our own script averages over energy, so counts and shares are approximate.", "A shell's centre is the mean energy of the middle 80% of its filled states, over all its element's atoms, and its marks are the means around their 10% and 90% points. Its count includes its share of the bonds, so a formally empty shell has one too.", "Energies are from the Fermi level, and states are counted down to −12 eV. A shell may have gaps between its marks, so its centre is a mean and needn't be a level. Weight in a distant band can pull a mark far out, and the centre too.", "Densities of states are of both spins, and are converged to about 5%, except beside narrow peaks and in dips. Those at the Fermi level are averaged over about 0.1 eV, so beside a steep edge they take in its tail.", "The rest of the states lies in shells that aren't named, such as most elements' outer s, or in no orbital, as between the atoms. Most metals' empty p shells aren't projected on, so their neighbours' counts and shares take in part of that weight.", "The remaining notes are on the crystal's structure and ground state.", "r²SCAN puts the magnetic metals Cr, Fe and Co too low in energy beside many of their compounds, so one that has been made can seem unstable, most of all where that element is among its competing phases.", "r²SCAN can give a metal moments that are too large, or that the real one lacks, and can choose the wrong order."], "caution": "The crystal's structure or ground state is in some doubt; see the notes after the results.", "structure": {"cell": {"a": 2.474, "c": 24.446}, "sites": [["Co", "1a", 0, 0, 0], ["Ni", "1b", 0, 0, 0.5], ["Ni", "2c", 0, 0, 0.2509], ["Ni", "2d", "1/3", "2/3", 0.0818], ["Ni", "2d", "1/3", "2/3", 0.332], ["Cu", "2d", "1/3", "2/3", 0.5836], ["Cu", "2d", "1/3", "2/3", 0.8333]], "relaxed_in": "r²SCAN", "starting_structure": "a calculated one from the Alexandria database"}, "values": {"filled_shells": {"Co 3d": {"electrons_per_atom": 7.7, "centre_eV": -2.99, "lower_mark_eV": -5.1, "upper_mark_eV": -0.9}, "Ni 3d": {"electrons_per_atom": 8.8, "centre_eV": -2.11, "lower_mark_eV": -4.2, "upper_mark_eV": -0.6}, "Cu 3d": {"electrons_per_atom": 9.8, "centre_eV": -3.07, "lower_mark_eV": -4.6, "upper_mark_eV": -1.5}}, "states_at_the_fermi_level_per_eV_per_atom": 0.97, "mean_states_per_eV_per_atom_in_ranges_from_the_fermi_level": {"−1.5 to 0 eV": 1.66, "−0.3 to 0 eV": 0.91, "0 to 0.3 eV": 0.94, "0 to 1.5 eV": 0.56}, "shares_at_the_fermi_level_percent": {"Ni 3d": 75, "Co 3d": 8, "Cu 3d": 6, "the rest": 11}, "states_at_the_fermi_level_per_eV_per_atom_of_its_element": {"Co 3d": 0.99, "Ni 3d": 1.25, "Cu 3d": 0.16}}, "ground_state": {"method": "r²SCAN", "program": "our DFT code", "energy_above_hull_meV_per_atom": 39, "magnetic_order": "ferromagnetic", "kind_of_order_is_decided_in_this_method": false}, "notes_on_the_results": {"notes": ["Within 1.5 eV of the Fermi level the density of states, per eV and atom and averaged over about 0.1 eV, is highest (2.48) at the lower end of that range. Within 1.5 eV of the Fermi level it is lowest (0.30) at the upper end of that range.", "The remaining notes are on the crystal's structure and ground state.", "The magnetic order is undecided, since the lowest states are too close to rank with confidence."]}, "run_times": {"this_property": ["Our DFT code, r²SCAN single point with density of states, 2 runs (12 atoms, 2,700-point k-mesh for the density of states, spin-polarised): 59 s (768 k-points) and 2.7 min (1,875 k-points) on 16 vCPUs (AMD EPYC)."]}}